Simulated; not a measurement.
{"formula": "Ca2Ta2O7", "space_group": "C2/m", "property": "point defect", "of": {"defect": "Ca vacancy"}, "method": {"name": "HSE06 supercell at one k-point, with the atoms held where r²SCAN left them after a search in PBEsol, and corrected for its size", "program": "VASP 6.6.1, with our DFT code for the band gap and the permittivities, and pydefect 0.10.1 for the correction", "known_error": "This sort of defect wasn't checked systematically, but donors' levels deeper than 0.1 eV were 0.3 eV from measured ones on average, and anion vacancies' 0.5 eV; it binds localised holes less deeply than our study in r²SCAN, by up to 2 eV in the widest gaps."}, "notes": ["Charges from +4 to −2 were calculated, in a supercell of 66 atoms whose images lie 9.7 Å apart. There, at one mean-value k-point, away from Γ, VASP relaxed 51 defect structures with PBEsol, and then, with r²SCAN, the best at each charge that the defect held. A relaxation stops, often at its first step in the second functional, once it is predicted to gain under 4 meV more in the first or 8 meV in the second, and that gain is counted. One that runs out of steps may have up to 50 meV left. The size correction (after Kumagai and Oba) uses a static permittivity of 6.7 to 14.2 by axis.", "Only the nearest neighbours are listed, so longer bonds may be left out.", "The remaining notes are on the crystal's structure and ground state.", "In a wide-gap oxide of Ti, V, Nb, Ta, Mo or W, the gap in r²SCAN is typically 0 to 15% below the measured edge of absorption, by our tests."], "caution": "Some of these results are doubtful; see the notes after them.", "structure": {"cell": {"a": 6.709, "b": 9.698, "c": 5.514, "beta": 100.68}, "sites": [["Ca", "4g", 0, 0.3122, 0], ["Ta", "4i", 0.255, 0, 0.3906], ["O", "2c", 0, 0, 0.5], ["O", "4i", 0.4345, 0, 0.707], ["O", "8j", 0.2265, 0.1588, 0.2055]], "relaxed_in": "r²SCAN", "starting_structure": "a calculated one from the Alexandria database"}, "values": {"host_band_gap_eV": 6.25, "stable_charges": null, "transition_levels": [{"charges": "+4/+3", "above_valence_band_eV": 0.26, "below_conduction_band_eV": 5.99}, {"charges": "+3/+1", "above_valence_band_eV": null, "below_conduction_band_eV": null}, {"charges": "+1/-2", "above_valence_band_eV": null, "below_conduction_band_eV": null}]}, "ground_state": {"method": "r²SCAN", "program": "our DFT code", "energy_above_hull_meV_per_atom": 58, "magnetic_order": "none"}, "notes_on_the_results": {"notes": ["VASP then ran HSE06 on six of the defect's structures and on the perfect cell, with the atoms held. Those are the states that were stable in r²SCAN or might become so, and the hybrid hasn't tested any other charge. The valence-band top is the perfect cell's highest level, moved by r²SCAN's step from its k-point to the true top, and the gap of 6.2 eV is HSE06's by our DFT code. These values leave out spin–orbit coupling, which narrows the ground state's gap by 0.05 eV.", "The study in r²SCAN has these doubts. The closed shell at a charge of 0 came out unstable beside a stable open one, from whose structure it wasn't started. So a lower form or spin of it may have been missed, and its energy and levels aren't settled. There is only a bound on the energy at a charge of +2, so the levels on either side aren't settled. By this method a hole also traps itself in the perfect crystal, by 0.75 eV, so no more than the rest of its depth binds it to the defect. The hybrid ran only on its structures, so a level beside a charge of 0 isn't settled here either.", "As the Fermi level rises through the gap, the defect's charge seems to go from +4 to +3, then +1, then −2. (+4/+3) lies 0.26 eV above the valence-band top and 5.99 eV below the conduction-band bottom. (+3/+1) isn't settled: at a charge of +2, a further electron may well be held like the one before it, but this method can't show by how much. Whatever that state's energy, the charges +3 and +1 cross 0.54 eV above the valence-band top and 5.71 eV below the conduction-band bottom. The charge of +1 may not be stable at all, since the state at a charge of +2 may lie lower. (+1/−2) isn't settled, and came out 1.58 eV above the valence-band top and 4.67 eV below the conduction-band bottom. It takes more than one electron at once, but there the charge 0 lies 0.06 eV higher and −1 lies 0.06 eV higher, so near that a negative U isn't shown.", "Counting from the valence-band top, the study from r²SCAN's energies, in the same gap, has (+3/+1) unsettled at 0.66 eV; (+1/−1) unsettled at 1.28 eV; (−1/−2) at 1.97 eV. That study's energy at a charge of −1 isn't plain r²SCAN's, whose self-interaction tends to spread a carrier. The trapped hole's energy is taken from its orbital, as calculated in the same structure without that carrier. Not all of that study's levels are settled.", "At a charge of −2, its 6 nearest O (at first 2.27 to 2.42 Å away) move about 0.2 Å outwards. At a charge of +1, with one unpaired electron and 94% of the atoms' spin on two O, one O atom nearby moves 1.4 Å, and then has 1 O at 1.36 Å, while one other O atom moves 1.4 Å. At a charge of +3, with one unpaired electron and 61% of the atoms' spin on two O, one O atom nearby moves 2.8 Å, into the empty site, and then has 2 O at 1.39 to 1.42 Å. At a charge of +4, one O atom nearby moves 3.2 Å, into the empty site, and then has 2 O at 1.37 to 1.53 Å, while one other O atom moves 1.7 Å, and 4 atoms have between them formed 3 O–O bonds of 1.37 to 1.53 Å.", "At a charge of +3, HSE06 leaves a force of 2.1 eV/Å, net of any in the perfect cell, on an atom, so that state might gain up to some tenths of an eV by relaxing. With self-interaction taken out, the study in r²SCAN traps a hole 1.97 eV from the valence-band top, at a charge of −1. Methods can differ by half an eV or more on such a carrier, even on one structure.", "At a charge of 0 or above, the vacancy's holes can bond the anions around it in many ways. So further starting structures brought those anions together, or moved one towards the empty site. The most promising new structures, if any, were also relaxed in r²SCAN, and count where it finds them clearly lower. A still lower one isn't ruled out. That near the valence-band top, and at so high a charge, (+4/+3) may not lie in the gap at all, given the error of the correction for the cell's size.", "In the study in r²SCAN, the last hole at a charge of +4 is bound hardly more deeply, if at all, than one that traps itself in the perfect crystal, which gains 0.75 eV with its self-interaction avoided. So it may belong or pass to the host, and that charge may not be stable. In such a compound of Ta, HSE06's gap may be too wide as well as too narrow, and the levels' depths err with it.", "The remaining notes are on the crystal's structure and ground state.", "The crystal lies 58 meV per atom above another structure of this formula, one built by analogy with a form of Ca₂Nb₂O₇, in space group P2_1.", "Another structure of this formula, a measured one (COD 1001177) in space group Fd-3m, lies 42 meV per atom below the crystal."]}, "run_times": {"this_property": ["Our DFT code, r²SCAN single point (11 atoms, 60 k-points): 6 s on 4 vCPUs (AMD EPYC).", "Our DFT code, HSE06 single point with band energies (11 atoms, 30 k-points, bands at 7 k-points): 57 s on 16 vCPUs (AMD EPYC).", "Our DFT code, r²SCAN single point with band energies (11 atoms, 135 k-points, bands at 4 k-points): 7 s on 4 vCPUs (AMD EPYC).", "Our DFT code, r²SCAN DFPT Γ-point phonons, permittivity and Born charges with their ground state (11 atoms, 60 k-points, further k-points of its own for the field's response): 20 s on 16 vCPUs (AMD EPYC).", "pydefect, finite-size charge corrections, 60 runs: 2 to 4 s each on 4 vCPUs, summing to 2.3 min.", "Its runs, timed or not, include those on the perfect crystal, and the semilocal search for the defect's structures."]}}